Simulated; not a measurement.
{"formula": "Lu3AlO6", "space_group": "R-3", "property": "elastic stiffness", "method": {"name": "r²SCAN, from the stresses under strains of about 1% with the atoms relaxed, at 0 K", "program": "dft", "known_error": "In our tests of r²SCAN on semiconductors and insulators without moments, the bulk modulus was typically 6% from the measured one (167 crystals), and the shear modulus 4%, mostly too high (57)."}, "notes": ["The constants are the independent ones, in Voigt's notation, with x along a and y in the plane of a and b.", "The first three moduli are a polycrystal's, as Hill's means of Reuss's and Voigt's bounds, and they give the sound speeds and the Debye temperature. The hydrostatic bulk modulus is a single crystal's, in the limit of zero pressure. The minimum conductivity is Cahill's estimate of what vibrations alone would carry in the same solid fully disordered, at high temperature, and isn't the crystal's.", "An elastically stable crystal can still have unstable vibrations.", "The remaining notes are on the crystal's structure and ground state.", "The gap in r²SCAN is typically 20 to 30% too narrow, by our tests."], "structure": {"cell": {"a": 9.06, "c": 10.428}, "sites": [["Lu", "18f", 0.0418, 0.2679, 0.2034], ["Al", "3a", 0, 0, 0], ["Al", "3b", 0, 0, 0.5], ["O", "18f", 0.0274, 0.1818, 0.8888], ["O", "18f", 0.0272, 0.1975, 0.4028]], "relaxed_in": "r²SCAN", "starting_structure": "a calculated one from the Materials Project"}, "values": {"bulk_modulus_GPa": 177, "shear_modulus_GPa": 80.4, "young_modulus_GPa": 209, "poisson_ratio": 0.3, "elastically_stable": true, "elastic_constants_GPa": {"C11": 312, "C12": 110, "C13": 130, "C33": 238, "C44": 75.5, "C14": -8.3, "C15": 15.6}, "density_g_per_cm3": 8.71, "hydrostatic_bulk_modulus_GPa": 176, "bulk_modulus_bounds_GPa": [176, 178], "shear_modulus_bounds_GPa": [77.7, 83.1], "universal_anisotropy_index": 0.36, "bulk_over_shear_modulus": 2.2, "young_moduli_along_x_y_z_GPa": [229, 229, 157], "linear_compressibilities_along_x_y_z_per_TPa": [1.62, 1.62, 2.43], "longitudinal_sound_speed_km_per_s": 5.71, "transverse_sound_speed_km_per_s": 3.04, "mean_sound_speed_km_per_s": 3.4, "debye_temperature_K": 437, "minimum_lattice_thermal_conductivity_W_per_m_K": 1.2}, "ground_state": {"method": "r²SCAN", "program": "dft", "energy_above_hull_meV_per_atom": 33, "magnetic_order": "none"}, "run_times": {"this_property": ["r²SCAN relaxation in a fixed cell for the elastic constants, 4 runs (20 atoms, 81 k-points, 4 steps): 4 s each on one H100 GPU, summing to 15 s.", "r²SCAN relaxation in a fixed cell for the elastic constants (20 atoms, 81 k-points, 2 steps): 22 s on 4 vCPUs (Intel Xeon 6975P-C).", "Together these used 88 vCPU-seconds and 15 s of an H100."]}}